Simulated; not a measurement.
{"formula": "RbWBr6", "space_group": "C2/c", "property": "effective masses", "method": {"name": "r²SCAN+U+rVV10 without spin–orbit coupling or phonons, as the bare bands' conductivity masses, averaged over each edge's carriers at 300 K", "program": "The DFT code and BoltzTraP2 26.3.1", "known_error": "We have no test on magnets, whose masses depend strongly on the functional and the U."}, "notes": ["A carrier's mass is the harmonic mean over directions.", "The distance to the next band is the least at one k-point, among the states within 0.1 eV of the edge.", "A density-of-states mass is that of one band with both spins which would hold as many carriers.", "Spin–orbit coupling on its heavy atoms can change the masses markedly.", "The moments are held in their order, which a real crystal may have lost at 300 K. Another order, even of nearly the same energy, can halve or double a heavy mass.", "These masses can depend strongly on the U, and with the same U two codes differed by a quarter in one of our tests. Real carriers in such a crystal may hop as small polarons, which are left out.", "Coordinates of k are in the reciprocal axes of the conventional cell.", "The remaining notes are on the crystal's structure and ground state.", "The magnetic orders were compared without spin–orbit coupling, which is strong on W, and can change which is lowest.", "r²SCAN+U+rVV10 can choose the wrong magnetic order, or give one to a crystal that really has none."], "caution": "The crystal's structure or ground state is in some doubt; see the notes after the results.", "values": {"electron_mass_mₑ": 2.8, "electron_masses_by_direction_mₑ": {"at 6° from a": 1.9, "along b": 2.9, "at 6° from the normal to the ab plane": 5.3}, "electron_density_of_states_mass_mₑ": 2.5, "effective_density_of_conduction_states_at_300_K_per_cm3": 9.7e+19, "conduction_bottom_at": "Γ", "distance_to_the_next_conduction_band_of_its_spin_eV": 0.0, "distance_to_the_conduction_bottom_of_the_other_spin_eV": 0.78, "hole_mass_mₑ": 2.3, "hole_masses_by_direction_mₑ": {"at 3° from c": 1.5, "along b": 2.0, "at 3° from the normal to the bc plane": 6.0}, "hole_density_of_states_mass_mₑ": 1.6, "effective_density_of_valence_states_at_300_K_per_cm3": 4.9e+19, "valence_top_at": "zone-boundary point k = (1, 0, 0)", "distance_to_the_next_valence_band_of_its_spin_eV": 0.19, "distance_to_the_valence_top_of_the_other_spin_eV": 0.44}, "structure": {"cell": {"a": 12.279, "b": 6.532, "c": 12.557, "beta": 101.43}, "sites": [["Rb", "4e", 0, 0.0852, 0.25], ["W", "4c", 0.25, 0.25, 0], ["Br", "8f", 0.0753, 0.4017, 0.8952], ["Br", "8f", 0.1462, 0.0665, 0.5331], ["Br", "8f", 0.211, 0.4076, 0.1711]], "relaxed_in": "r²SCAN+U+rVV10 (U = 3 eV on W)", "starting_structure": "a guess, made by putting other elements into another crystal's structure, and relaxing or resizing it with learned potentials"}, "ground_state": {"method": "r²SCAN+U+rVV10", "program": "dft", "energy_above_hull_meV_per_atom": 2, "magnetic_order": "ferromagnetic", "kind_of_order_is_decided_in_this_method": false}, "notes_on_the_results": {"notes": ["The remaining notes are on the crystal's structure and ground state.", "The magnetic order is undecided, since the lowest states are too close to rank with confidence.", "The gap depends on the order: in r²SCAN+U+rVV10 and on the same k-points, another state, with opposed spins and no net moment, has a gap that is 0.20 eV wider.", "The gap in r²SCAN+U+rVV10 may be too narrow, but a U on Mo or W can also open a gap in a crystal that is really a metal."]}, "run_times": {"this_property": ["r²SCAN+U+rVV10 single point with band energies, 6 runs (16 atoms, 80 k-points, spin-polarised): from 20 s (bands at 36 k-points) to 2.2 min (bands at 320 k-points) on 16 vCPUs, summing to 6.7 min.", "BoltzTraP2, band interpolation and Boltzmann transport (16 atoms, 10 bands, 601 irreducible k-points): 24 s on 4 vCPUs (AMD EPYC).", "Together these used 1.8 vCPU-hours."]}}